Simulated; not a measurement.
{"formula": "Rb2TmYSe4", "space_group": "P2/m", "property": "relaxed structure and formation energy", "method": {"name": "r²SCAN+rVV10", "program": "our DFT code"}, "notes": ["A learned potential took the relaxation's first steps, and DFT finished it. No distortion of lower symmetry was looked for, except any that an order of spins or orbitals brings, so the crystal may be unstable against one.", "The hull is built from a list of measured and predicted phases of these elements, in the same method. Most of those were relaxed by a learned potential and then loosely by DFT, which in a few left the potential's cell as it was.", "A label such as Rb1 counts that element's sites, in the structure's order.", "The formation energy is relative to bcc Rb, hcp Tm (taken without spin, though weak 5d moments would lower that metal by about 25 meV per atom in r²SCAN with 4f frozen), hcp Y (ferromagnetic in r²SCAN+rVV10, unlike the real metal; the moments lower that metal by about 40 meV per Y atom) and trigonal Se.", "Our list of phases has no other structure of this formula, so none was compared.", "Tm is calculated as trivalent, with its 4f electrons held in the core, so their moment and levels are left out. Its PAW file is pslibrary's, regenerated with an added f projector that was set by agreement with VASP.", "Holding 4f in the core leaves false steps in formation energy from one lanthanide to the next. The energy above the hull mostly cancels these steps. A frozen 4f shell overstates the lanthanides' contraction. In our r²SCAN tests against measured cells, insulators' volumes were typically 2% too large with Pr or Nd and 1 to 2% too small with Dy to Tm, against 0.5% too large with Y, La or Lu. Tm's empty 4f level may really lie below the conduction band, and narrow the gap.", "The gap in r²SCAN+rVV10 is usually too narrow, unless a real 4f level lies inside it."], "structure": {"cell": {"a": 7.218, "b": 4.167, "c": 8.249, "beta": 106.95}, "sites": [["Rb", "1a", 0, 0, 0], ["Rb", "1e", 0.5, 0.5, 0], ["Tm", "1f", 0, 0.5, 0.5], ["Y", "1g", 0.5, 0, 0.5], ["Se", "2m", 0.2284, 0, 0.6955], ["Se", "2n", 0.2641, 0.5, 0.303]], "relaxed_in": "r²SCAN+rVV10", "before_relaxation": {"source": "a calculated one from the Alexandria database", "space_group": "P2/m", "cell": {"a": 7.306, "b": 4.218, "c": 8.35, "beta": 106.96}, "sites": [["Rb", "1a", 0, 0, 0], ["Rb", "1e", 0.5, 0.5, 0], ["Tm", "1f", 0, 0.5, 0.5], ["Y", "1g", 0.5, 0, 0.5], ["Se", "2m", 0.2282, 0, 0.694], ["Se", "2n", 0.2651, 0.5, 0.3047]]}}, "values": {"formation_energy_eV_per_atom": -2.035, "energy_above_hull_meV_per_atom": 1, "band_gap_eV": 2.27, "gap_is_direct": true, "least_direct_gap_eV": 2.27, "density_g_per_cm3": 5.21, "volume_Å3_per_atom": 29.66, "magnetic_order_without_4f_moments": "none", "dimensions_of_bonding": 3, "is_polar": false, "nearest_neighbours_Å": {"Tm–Se": 2.84, "Y–Se": 2.88, "Rb–Se": 3.38}, "neighbours": {"Rb1": "6 Se at 3.38 Å [RbSe₆ octahedron, angles 75 to 105°]", "Rb2": "6 Se at 3.41 Å [RbSe₆ octahedron, angles 75 to 105°]", "Tm": "6 Se (2 at 2.84 and 4 at 2.85 Å) [TmSe₆ octahedron, angles 86 to 94°]", "Y": "6 Se at 2.88 Å [YSe₆ octahedron, angles 86 to 94°]", "Se1": "2 Tm at 2.85 Å, 1 Y at 2.88 Å and 3 Rb (1 at 3.38 and 2 at 3.41 Å)", "Se2": "1 Tm at 2.84 Å, 2 Y at 2.88 Å and 3 Rb (2 at 3.38 and 1 at 3.41 Å)"}, "lowest_mixture_of_other_formulas": [{"formula": "RbTmSe2", "space_group": "R-3m", "share_of_atoms": 0.5, "formation_energy_eV_per_atom": -2.028, "structure_is_by_analogy": true}, {"formula": "RbYSe2", "space_group": "R-3m", "share_of_atoms": 0.5, "formation_energy_eV_per_atom": -2.043, "structure_is_by_analogy": true}], "energy_above_that_mixture_meV_per_atom": 1}, "notes_on_the_results": {"notes": ["Through its 6 Se, Tm shares edges with 2 Tm and 4 Y. Through its 6 Se, Y shares edges with 4 Tm and 2 Y. That count leaves out Rb.", "No moments survive from a start with parallel spins.", "The band gap is direct, at Γ. The conduction bands are as low at the zone-boundary point k = (0.5, 0.5, −0.5), to within 0.01 eV. Here k is in the reciprocal axes of the conventional cell."], "on_the_method": {"known_error": "On compounds with a large volume per atom in our tests, it missed measured formation enthalpies by 0.06 eV per atom and volumes by 1.7% on average. Its competing phases and elements may have used any of our builds. Put on one zero, their energies agreed within 0.13 meV per atom in nine of ten, but about one magnetic run in fifty ended in another state."}}, "run_times": {"relaxation_and_ground_state": ["The learned potential PET-OMat, first guess at the structure, which DFT may not use (8 atoms): 10 s on 4 vCPUs (AMD EPYC).", "Our DFT code, r²SCAN+rVV10 single point, 2 runs (8 atoms): 17 s (36 k-points, spin-polarised) and 23 s (168 k-points) on 4 vCPUs (Intel Xeon).", "Our DFT code, r²SCAN+rVV10 relaxation (8 atoms, 36 k-points, 5 steps): 17 s on 4 vCPUs (Intel Xeon).", "Our DFT code, r²SCAN+rVV10 single point with band energies (8 atoms, 36 k-points, bands at 100 k-points): 9 s on 16 vCPUs (Intel Xeon).", "Our DFT code, r²SCAN+rVV10 single point with band energies (8 atoms, 36 k-points, bands at 30 k-points): 22 s on 4 vCPUs (Intel Xeon).", "Together these used 8.3 vCPU-minutes."]}}